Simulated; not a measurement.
{"formula": "K5TaO4Cl2", "space_group": "Amm2", "property": "refractive index and optical absorption", "method": {"name": "r²SCAN by independent particles, moved to HSE06's gap, without excitons, local fields, phonons or spin–orbit coupling", "program": "dft", "known_error": "In our tests on 54 crystals with direct gaps over 1.2 eV, it missed the refractive index measured below the gap by 3% on average, while Abbe numbers were about a quarter too high, and absorption near the edge was often only half the measured."}, "notes": ["The onsets share the error of HSE06's gap. In our tests on 35 oxides of early transition metals to which it gave over 4 eV, HSE06's gap was always wider than the measured one, mostly an edge of absorption, by 1.0 eV on average.", "The remaining notes are on the crystal's structure and ground state.", "In a wide-gap oxide of Ti, V, Nb, Ta, Mo or W, the gap in r²SCAN is typically 0 to 15% below the measured edge of absorption, by our tests."], "values": {"refractive_index_at_long_wavelengths": 1.61, "electronic_permittivity": 2.59, "refractive_index_at_589_nm": 1.63, "birefringence_at_long_wavelengths": 0.007, "birefringence_at_589_nm": 0.007, "abbe_number": 46, "onset_of_direct_absorption_at_1_per_μm_eV": 5.9, "onset_above_band_gap_eV": 0.63, "onset_of_direct_absorption_at_10_per_μm_eV": 7.16, "direct_absorption_at_589_nm_per_μm": 0, "efficiency_of_an_ideal_solar_cell_0.5_μm_thick_by_direct_absorption_percent": 0.0}, "structure": {"cell": {"a": 8.32, "b": 10.207, "c": 6.541}, "sites": [["K", "2a", 0, 0, 0], ["K", "8f", 0.2916, 0.1799, 0.3861], ["Ta", "2b", 0.5, 0, 0.8998], ["O", "4c", 0.3213, 0, 0.0703], ["O", "4e", 0.5, 0.1479, 0.7315], ["Cl", "4d", 0, 0.1947, 0.6544]], "relaxed_in": "r²SCAN", "starting_structure": "a calculated one from the Alexandria database"}, "ground_state": {"method": "r²SCAN", "program": "dft", "energy_above_hull_meV_per_atom": 53, "magnetic_order": "none"}, "notes_on_the_results": {"notes": ["Every transition is moved up by 0.77 eV, which makes the least direct gap 5.31 eV, as in HSE06. The band gap in HSE06 is 5.27 eV, and without phonons nothing is absorbed between the two.", "The transition across r²SCAN's least direct gap, at Γ, is weak: its Kane energy 2|p|²/m is 0.45 eV, as a mean over polarisations (0.00 along a, 0.00 along b and 1.4 along c). The first transition at that point whose mean Kane energy is 1 eV or more lies 1.29 eV higher.", "Direct absorption that is under 1 per μm, but can still matter in a thick piece, begins at the least direct gap of 5.31 eV.", "Some polarisation reaches 1 per μm at 5.36 eV, and at 6.05 eV all of them do, a spread of 0.68 eV. By axis, it is first reached at 5.94 eV along a, 6.05 eV along b and 5.36 eV along c. In between, the strongest absorption falls back to 1.8 per μm, at 6.02 eV.", "Up to 12 eV, the mean ε₂, smoothed by 0.1 eV, has peaks of 4.3 at 7.7 eV and 3.6 at 9.8 eV."]}, "run_times": {"this_property": ["HSE06 single point with band energies (12 atoms, 3×3×3 k-mesh, bands at 6 k-points): 45 s on 16 vCPUs (Intel Xeon).", "r²SCAN single point with independent-particle optics (12 atoms, 60 k-points, 30-point k-mesh for the optics, 105 bands, k·p interpolation between the k-points): 90 s on 4 vCPUs (Intel Xeon).", "r²SCAN single point with independent-particle optics (12 atoms, 60 k-points, 1 k-point for the optics, 35 empty bands): 33 s on 4 vCPUs (Intel Xeon).", "Together these used 20 vCPU-minutes."]}}